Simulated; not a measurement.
{"formula": "RbMgAlF6", "space_group": "Imma", "property": "electric field gradients and quadrupole couplings", "method": {"name": "r²SCAN", "program": "dft", "known_error": "In our tests on 74 crystals, 83 quadrupole couplings of various elements lay typically 10% from the measured ones, and within 25% four times in five, though small ones can be far off."}, "notes": ["The gradients are for atoms at rest. Vzz is the tensor's principal value of largest size. A coupling is the size of eQVzz/h, for the isotope's tabulated quadrupole moment Q (Stone, IAEA, INDC(NDS)-0833, 2021). A site's number counts its element's sites in the structure's order.", "The remaining notes are on the crystal's structure and ground state.", "The gap of a halide in r²SCAN is typically 25 to 35% too narrow, by our tests."], "caution": "Some of these results are doubtful; see the notes after them.", "values": {"sites": {"Rb": {"Vzz_1e21_V_per_m2": -0.54, "asymmetry": 0.96, "isotope": "87Rb", "quadrupole_coupling_size_MHz": 1.74, "highest_NQR_line_MHz": 0.998}, "Mg": {"Vzz_1e21_V_per_m2": -1.1, "asymmetry": 0.28, "isotope": "25Mg", "quadrupole_coupling_size_MHz": 5.29, "highest_NQR_line_MHz": 1.56}, "Al": {"Vzz_1e21_V_per_m2": 1.45, "asymmetry": 0.02, "Vzz_axis": "towards a neighbouring F", "isotope": "27Al", "quadrupole_coupling_size_MHz": 5.15, "highest_NQR_line_MHz": 1.55}, "F1": {"Vzz_1e21_V_per_m2": 9.57, "asymmetry": 0.25}, "F2": {"Vzz_1e21_V_per_m2": 2.94, "asymmetry": 0.67}, "F3": {"Vzz_1e21_V_per_m2": 6.74, "asymmetry": 0.37}}}, "structure": {"cell": {"a": 6.997, "b": 7.112, "c": 9.945}, "sites": [["Rb", "4e", 0, 0.25, 0.6277], ["Mg", "4a", 0, 0, 0], ["Al", "4c", 0.25, 0.25, 0.25], ["F", "4e", 0, 0.25, 0.302], ["F", "4e", 0, 0.25, 0.9192], ["F", "16j", 0.2061, 0.0709, 0.1276]], "relaxed_in": "r²SCAN", "starting_structure": "a calculated one from the Materials Project"}, "ground_state": {"method": "r²SCAN", "program": "dft", "energy_above_hull_meV_per_atom": 0, "magnetic_order": "none"}, "notes_on_the_results": {"notes": ["Among the atoms of Al, Vzz lies along 2 different directions.", "By Löwdin's projections, Al's p orbital along the axis of Vzz holds 0.37 electrons, and the two across it 0.38 each on average. These counts move charge from anions to cations, so they compare only between sites with like neighbours, and to about 0.03 electron. In our tests an imbalance of under 0.2 electron followed the gradient poorly.", "Where the asymmetry is near 1, Vzz's sign and axis say little."]}, "run_times": {"this_property": ["r²SCAN single point with electric field gradients (18 atoms, 180 k-points): 24 s on 4 vCPUs (Intel Xeon).", "r²SCAN single point (18 atoms, 180 k-points): 33 s on 4 vCPUs (Intel Xeon).", "Together these used 3.8 vCPU-minutes."]}}